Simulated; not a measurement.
{"formula": "Ag3In", "space_group": "Pm-3m", "property": "surface energy and work function", "of": {"face": "(1 0 0)", "termination": "half a plane of AgIn, with 2 Ag at 2.09 Å beneath it as cut"}, "method": {"name": "r²SCAN on a slab", "program": "dft", "known_error": "In our r²SCAN tests, work functions were 0.2 eV too low on average and up to 0.7 (37 faces of 16 crystals), and five elements' mean surface energies within 21% of measurement; compounds' are untested."}, "notes": ["The surface stress is rough: in our test on one face of a metal, it went from 0.8 to 1.9 N/m with the mesh and the thickness.", "The cut leaves half of one plane on each side, and a face that ends in a whole plane can have very different values.", "The cut breaks 34.2 Ag–In (2.96 Å) and 22.8 Ag–Ag (2.96 Å) bonds per nm², for the two new faces together.", "The slab is bare and stoichiometric. A learned potential (PET-OMat) chose its cut and starting positions, from which r²SCAN relaxed it. A reconstruction may have been missed, and no other thickness was tried.", "The remaining notes are on the crystal's structure and ground state.", "A real form can lie above another if it is made at high pressure or temperature. DFT can also misrank two forms, as r²SCAN puts rutile above anatase, and hcp Co above bcc."], "caution": "The crystal's structure or ground state is in some doubt; see the notes after the results.", "values": {"surface_energy_J_per_m2": 1.0, "work_function_eV": 4.04, "tensile_surface_stress_averaged_over_directions_N_per_m": 0.7, "outer_atoms_move_out_from_slab_middle_A": {"Ag": -0.29, "In": -0.2}}, "structure": {"cell": {"a": 4.186}, "sites": [["Ag", "3c", 0, 0.5, 0.5], ["In", "1a", 0, 0, 0]], "relaxed_in": "r²SCAN", "starting_structure": "a measured one from the Crystallography Open Database", "slab": {"atoms": 32, "thickness_A": 16.7, "surface_cell": {"a": 5.92, "b": 5.92, "gamma": 90.0}}}, "ground_state": {"method": "r²SCAN", "program": "dft", "energy_above_hull_meV_per_atom": 13, "magnetic_order": "none"}, "notes_on_the_results": {"notes": ["Another cut of this face gives 0.91 J/m², as the mean of its two sides.", "The remaining notes are on the crystal's structure and ground state.", "The crystal lies 13 meV per atom above another structure of this formula, one built by analogy with a form of Au₃In, in space group Pmmn."]}, "run_times": {"this_property": ["The learned potential PET-OMat, screening and relaxations of candidate slabs, 3 runs (at most 112 atoms): from 26 s (1 face) to 71 s (8 faces) on 16 vCPUs (AMD EPYC), summing to 2.1 min.", "r²SCAN relaxation in a fixed cell, 6 runs (cell with vacuum): from 21 s (24 atoms, 49 k-points, 3 steps) to 5.2 min (40 atoms, 35 k-points, 3 steps) on 16 vCPUs, summing to 14 min.", "r²SCAN single point, 5 runs (cell with vacuum): from 30 s (24 atoms, 100 k-points) to 3.2 min (40 atoms, 70 k-points) on 16 vCPUs, summing to 9.0 min.", "r²SCAN single point, 6 runs: from 8 s (4 atoms, 2,704 k-points) to 48 s (16 atoms, 169 k-points, cell with vacuum) on 4 vCPUs (AMD EPYC), summing to 2.7 min.", "Together these used 6.8 vCPU-hours.", "These runs were for 6 cuts of its faces together."]}}